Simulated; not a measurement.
{"formula": "C10H8ClNO", "space_group": "P-1", "property": "refractive index and optical absorption", "method": {"name": "r²SCAN+rVV10 by independent particles, moved to HSE06's gap, without excitons, local fields, phonons or spin–orbit coupling", "program": "dft", "known_error": "In our tests on three crystals of molecules or rare-gas atoms the refractive index was 6 to 9% too high, partly because their relaxed cells are denser than the measured ones."}, "notes": ["Local fields, which are strong in a molecule or a molecular ion, would lower the index most along its bonds, and can halve the birefringence, though they hardly changed a carbonate's.", "The onsets rest on HSE06's gap, which is too narrow in such crystals, and leave out excitons, which lower a real edge and so take back much of that error, or reverse it. In our two tests, that gap lay 0.3 and 0.4 eV above the measured edge of absorption.", "Coordinates of k are in the reciprocal axes of the conventional cell.", "The remaining notes are on the crystal's structure and ground state.", "In a crystal of molecules, the gap in r²SCAN+rVV10 was typically 35 to 45% narrower than by G₀W₀ in our tests."], "values": {"refractive_index_at_long_wavelengths": 1.9, "electronic_permittivity": 3.61, "refractive_index_at_589_nm": 1.98, "refractive_index_at_589_nm_by_polarisation": {"at 18° from b": 1.58, "at 21° from a": 1.98, "at 32° from c": 2.3}, "birefringence_at_long_wavelengths": 0.608, "birefringence_at_589_nm": 0.717, "abbe_number": 15, "onset_of_direct_absorption_at_1_per_μm_eV": 3.94, "onset_above_band_gap_eV": 0.05, "onset_of_direct_absorption_at_10_per_μm_eV": 3.96, "direct_absorption_at_589_nm_per_μm": 0, "efficiency_of_an_ideal_solar_cell_0.5_μm_thick_by_direct_absorption_percent": 0.1}, "structure": {"cell": {"a": 6.99, "b": 7.09, "c": 9.05, "alpha": 93.13, "beta": 106.74, "gamma": 109.88}, "sites": [["C", "2i", 0.0232, 0.2955, 0.3319], ["C", "2i", 0.0398, 0.2233, 0.6253], ["C", "2i", 0.0624, 0.1892, 0.7806], ["C", "2i", 0.1597, 0.8012, 0.4856], ["C", "2i", 0.1723, 0.7624, 0.6343], ["C", "2i", 0.2251, 0.284, 0.5768], ["C", "2i", 0.2617, 0.218, 0.8838], ["C", "2i", 0.3806, 0.7854, 0.7569], ["C", "2i", 0.4274, 0.3111, 0.6842], ["C", "2i", 0.445, 0.2804, 0.8354], ["H", "2i", 0.0807, 0.8622, 0.1847], ["H", "2i", 0.2772, 0.1916, 1.0028], ["H", "2i", 0.305, 0.8543, 0.4536], ["H", "2i", 0.3686, 0.6383, 0.7943], ["H", "2i", 0.4026, 0.889, 0.8601], ["H", "2i", 0.3983, 0.6958, 0.082], ["H", "2i", 0.4022, 0.2372, 0.3375], ["H", "2i", 0.4332, 0.6389, 0.3544], ["O", "2i", 0.4386, 0.1315, 0.2916], ["N", "2i", 0.211, 0.3166, 0.4275], ["Cl", "2i", 0.0154, 0.3416, 0.1427]], "relaxed_in": "r²SCAN+rVV10", "starting_structure": "a measured one from the Crystallography Open Database"}, "ground_state": {"method": "r²SCAN+rVV10", "program": "dft", "energy_above_hull_meV_per_atom": 257, "magnetic_order": "none"}, "notes_on_the_results": {"notes": ["Every transition is moved up by 0.71 eV, which makes the least direct gap 3.94 eV, as in HSE06. The band gap in HSE06 is 3.88 eV, and without phonons nothing is absorbed between the two.", "The transition across r²SCAN+rVV10's least direct gap, at a point near k = (0.07, 0.44, −0.37), is weak: its Kane energy 2|p|²/m is 0.54 eV, as a mean over polarisations. The first transition at that point whose mean Kane energy is 1 eV or more lies 0.50 eV higher. But absorption is strong just above that gap, so the transition across the least direct gap doesn't describe the edge.", "Some polarisation reaches 1 per μm at 3.94 eV, and at 4.30 eV all of them do, a spread of 0.36 eV. The first polarisation lies at 18° from a and the last at 21° from b, 82° apart.", "Up to 11 eV, the mean ε₂, smoothed by 0.1 eV, has peaks of 6.8 at 4.5 eV, 5.9 at 5.3 eV, 0.87 at 7.1 eV and 1.6 at 7.8 eV."]}, "run_times": {"this_property": ["HSE06 single point with band energies (42 atoms, 18 k-points, bands at 9 k-points): 21 s on 16 vCPUs (AMD EPYC).", "r²SCAN+rVV10 single point with independent-particle optics (42 atoms, 48 k-points, 165 bands, k·p interpolation between the k-points): 32 s on 16 vCPUs (AMD EPYC).", "r²SCAN+rVV10 single point with independent-particle optics (42 atoms, 48 k-points, 1 k-point for the optics, 59 empty bands): 23 s on 16 vCPUs (Intel Xeon).", "Together these used 20 vCPU-minutes."]}}